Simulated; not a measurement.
{"series": "dissociative adsorption, as the crystal changes (reaction: BH₃(g) → BH₂* + H*; face: (001)-2×1; cover of the other sites: H; site: the two atoms of one dimer)", "what_changes": "the crystal", "about": "These values are gathered from the members' own records, and the series may have further members that aren't given here. A pair of members is compared in the methods that have both. The methods disagree on it if two put it in opposite orders, each by more than any stated margin, and it's otherwise too close to tell if one is within that margin. Signs are counted likewise. A percentage is null where the mean size is within the margin. Agreement between methods doesn't show that they're right.", "quantities": [{"quantity": "the barrier from the lowest earlier minimum on the surface to the saddle, in eV", "methods_and_checks": [{"for": ["3C-SiC, at the two atoms of one dimer (bare Si and bare Si)"], "about": "Plane-wave PAW DFT on slabs in the DFT code, with no zero-point terms. A learned potential proposed the structures, r²SCAN+rVV10 converged them, and any other method is a single point on those. This sort of step missed our check against measurements. Against 3 measured activation energies of hydrides' and HCl's sticking on Si(001) and Ge(001), with zero-point terms added and the lowest of our mechanisms for each, r²SCAN+rVV10 was off by 0.33 eV on average (98% of their mean size), and too low in each. On the same structures the error was 0.26 eV (77%) in HSE06-D3(BJ), 0.21 eV (62%) in rev-vdW-DF2, 0.19 eV (57%) in RPBE. An apparent activation energy of sticking is only a rough measure of the saddle's energy from the gas. RPBE has no dispersion term, so can put a state that dispersion binds, as it does a large adsorbed molecule, far too high. The methods' agreement is therefore also counted without it."}, {"for": ["Ge, at the two atoms of one dimer (bare Ge and bare Ge)", "Si, at the two atoms of one dimer (bare Si and bare Si)", "diamond, at the two atoms of one dimer (bare C and bare C)"], "about": "Plane-wave PAW DFT on slabs in the DFT code, with no zero-point terms. A learned potential proposed the structures, r²SCAN+rVV10 converged them, and any other method is a single point on those. This sort of step missed our check against measurements. Against 3 measured activation energies of hydrides' and HCl's sticking on Si(001) and Ge(001), with zero-point terms added and the lowest of our mechanisms for each, r²SCAN+rVV10 was off by 0.33 eV on average (98% of their mean size), and too low in each. On the same structures the error was 0.26 eV (77%) in HSE06-D3(BJ), 0.21 eV (62%) in rev-vdW-DF2, 0.19 eV (57%) in RPBE. An apparent activation energy of sticking is only a rough measure of the saddle's energy from the gas. RPBE has no dispersion term, so can put a state that dispersion binds, as it does a large adsorbed molecule, far too high. The methods' agreement is therefore also counted without it. A value “on a cluster” is a hybrid's on the slab, corrected to the named method on a cluster that is cut from it, and so isn't independent of that hybrid's."}], "members": [{"member": "3C-SiC, at the two atoms of one dimer (bare Si and bare Si)", "r²SCAN+rVV10": 0.19, "HSE06-D3(BJ)": 0.17, "rev-vdW-DF2": 0.21, "RPBE": 0.23}, {"member": "Ge, at the two atoms of one dimer (bare Ge and bare Ge)", "note": "Its own record lists a doubt.", "r²SCAN+rVV10": 0.09, "HSE06-D3(BJ)": 0.09, "rev-vdW-DF2": 0.12, "RPBE": 0.12, "ωB97M-V on a cluster": 0.02}, {"member": "Si, at the two atoms of one dimer (bare Si and bare Si)", "note": "Its own record lists a doubt. Its path starts with one bond already parted, for which no saddle was located.", "r²SCAN+rVV10": 0.05, "CCSD(T) on a cluster": 0.0, "HSE06-D3(BJ)": 0.06, "rev-vdW-DF2": 0.04, "RPBE": 0.04, "ωB97M-V on a cluster": 0.0}, {"member": "diamond, at the two atoms of one dimer (bare C and bare C)", "note": "A path with no barrier was found."}], "agreement": {"margin": 0.03, "all methods but RPBE and ωB97M-V on a cluster and CCSD(T) on a cluster": {"on_each_member's_sign": {"agree": 3, "disagree": 0}, "on_each_pair's_order": {"agree": 2, "disagree": 0, "too_close_to_tell": 1}}, "all methods": {"on_each_member's_sign": {"agree": 1, "disagree": 0, "too_close_to_tell": 2}, "on_each_pair's_order": {"agree": 2, "disagree": 0, "too_close_to_tell": 1}}, "HSE06-D3(BJ) against r²SCAN+rVV10": {"on_each_member's_sign": {"agree": 3, "disagree": 0}, "on_each_pair's_order": {"agree": 2, "disagree": 0, "too_close_to_tell": 1}, "mean_difference": -0.00333, "mean_absolute_difference_as_percent_of_the_mean_size": 9.1, "mean_absolute_difference_in_changes_between_members_as_percent_of_their_mean_size": 21.4}, "rev-vdW-DF2 against r²SCAN+rVV10": {"on_each_member's_sign": {"agree": 3, "disagree": 0}, "on_each_pair's_order": {"agree": 3, "disagree": 0}, "mean_difference": 0.0133, "mean_absolute_difference_as_percent_of_the_mean_size": 18.2, "mean_absolute_difference_in_changes_between_members_as_percent_of_their_mean_size": 28.6}, "RPBE against r²SCAN+rVV10": {"on_each_member's_sign": {"agree": 3, "disagree": 0}, "on_each_pair's_order": {"agree": 3, "disagree": 0}, "mean_difference": 0.02, "mean_absolute_difference_as_percent_of_the_mean_size": 24.2, "mean_absolute_difference_in_changes_between_members_as_percent_of_their_mean_size": 35.7}, "ωB97M-V on a cluster against r²SCAN+rVV10": {"on_each_member's_sign": {"agree": 0, "disagree": 0, "too_close_to_tell": 2}, "on_each_pair's_order": {"agree": 0, "disagree": 0, "too_close_to_tell": 1}, "mean_difference": -0.06, "mean_absolute_difference_as_percent_of_the_mean_size": 85.7, "mean_absolute_difference_in_changes_between_members_as_percent_of_their_mean_size": 50.0}}}, {"quantity": "the largest rise on the whole way from the reactants to the products, any desorption included, in eV", "methods_and_checks": [{"for": ["3C-SiC, at the two atoms of one dimer (bare Si and bare Si)"], "about": "Plane-wave PAW DFT on slabs in the DFT code, with no zero-point terms. A learned potential proposed the structures, r²SCAN+rVV10 converged them, and any other method is a single point on those. This sort of step missed our check against measurements. Against 3 measured activation energies of hydrides' and HCl's sticking on Si(001) and Ge(001), with zero-point terms added and the lowest of our mechanisms for each, r²SCAN+rVV10 was off by 0.33 eV on average (98% of their mean size), and too low in each. On the same structures the error was 0.26 eV (77%) in HSE06-D3(BJ), 0.21 eV (62%) in rev-vdW-DF2, 0.19 eV (57%) in RPBE. An apparent activation energy of sticking is only a rough measure of the saddle's energy from the gas. RPBE has no dispersion term, so can put a state that dispersion binds, as it does a large adsorbed molecule, far too high. The methods' agreement is therefore also counted without it."}, {"for": ["Ge, at the two atoms of one dimer (bare Ge and bare Ge)", "Si, at the two atoms of one dimer (bare Si and bare Si)", "diamond, at the two atoms of one dimer (bare C and bare C)"], "about": "Plane-wave PAW DFT on slabs in the DFT code, with no zero-point terms. A learned potential proposed the structures, r²SCAN+rVV10 converged them, and any other method is a single point on those. This sort of step missed our check against measurements. Against 3 measured activation energies of hydrides' and HCl's sticking on Si(001) and Ge(001), with zero-point terms added and the lowest of our mechanisms for each, r²SCAN+rVV10 was off by 0.33 eV on average (98% of their mean size), and too low in each. On the same structures the error was 0.26 eV (77%) in HSE06-D3(BJ), 0.21 eV (62%) in rev-vdW-DF2, 0.19 eV (57%) in RPBE. An apparent activation energy of sticking is only a rough measure of the saddle's energy from the gas. RPBE has no dispersion term, so can put a state that dispersion binds, as it does a large adsorbed molecule, far too high. The methods' agreement is therefore also counted without it. A value “on a cluster” is a hybrid's on the slab, corrected to the named method on a cluster that is cut from it, and so isn't independent of that hybrid's."}], "members": [{"member": "3C-SiC, at the two atoms of one dimer (bare Si and bare Si)", "r²SCAN+rVV10": 0.19, "HSE06-D3(BJ)": 0.17, "rev-vdW-DF2": 0.21, "RPBE": 0.23}, {"member": "Ge, at the two atoms of one dimer (bare Ge and bare Ge)", "note": "Its own record lists a doubt.", "r²SCAN+rVV10": 0.09, "HSE06-D3(BJ)": 0.09, "rev-vdW-DF2": 0.12, "RPBE": 0.12, "ωB97M-V on a cluster": 0.02}, {"member": "Si, at the two atoms of one dimer (bare Si and bare Si)", "note": "Its own record lists a doubt. Its path starts with one bond already parted, for which no saddle was located.", "r²SCAN+rVV10": 0.05, "CCSD(T) on a cluster": 0.0, "HSE06-D3(BJ)": 0.06, "rev-vdW-DF2": 0.04, "RPBE": 0.04, "ωB97M-V on a cluster": 0.0}, {"member": "diamond, at the two atoms of one dimer (bare C and bare C)", "note": "No saddle was found.", "r²SCAN+rVV10": 0.0}], "agreement": {"margin": 0.03, "all methods but RPBE and ωB97M-V on a cluster and CCSD(T) on a cluster": {"on_each_member's_sign": {"agree": 3, "disagree": 0}, "on_each_pair's_order": {"agree": 2, "disagree": 0, "too_close_to_tell": 1}}, "all methods": {"on_each_member's_sign": {"agree": 1, "disagree": 0, "too_close_to_tell": 2}, "on_each_pair's_order": {"agree": 2, "disagree": 0, "too_close_to_tell": 1}}, "HSE06-D3(BJ) against r²SCAN+rVV10": {"on_each_member's_sign": {"agree": 3, "disagree": 0}, "on_each_pair's_order": {"agree": 2, "disagree": 0, "too_close_to_tell": 1}, "mean_difference": -0.00333, "mean_absolute_difference_as_percent_of_the_mean_size": 9.1, "mean_absolute_difference_in_changes_between_members_as_percent_of_their_mean_size": 21.4}, "rev-vdW-DF2 against r²SCAN+rVV10": {"on_each_member's_sign": {"agree": 3, "disagree": 0}, "on_each_pair's_order": {"agree": 3, "disagree": 0}, "mean_difference": 0.0133, "mean_absolute_difference_as_percent_of_the_mean_size": 18.2, "mean_absolute_difference_in_changes_between_members_as_percent_of_their_mean_size": 28.6}, "RPBE against r²SCAN+rVV10": {"on_each_member's_sign": {"agree": 3, "disagree": 0}, "on_each_pair's_order": {"agree": 3, "disagree": 0}, "mean_difference": 0.02, "mean_absolute_difference_as_percent_of_the_mean_size": 24.2, "mean_absolute_difference_in_changes_between_members_as_percent_of_their_mean_size": 35.7}, "ωB97M-V on a cluster against r²SCAN+rVV10": {"on_each_member's_sign": {"agree": 0, "disagree": 0, "too_close_to_tell": 2}, "on_each_pair's_order": {"agree": 0, "disagree": 0, "too_close_to_tell": 1}, "mean_difference": -0.06, "mean_absolute_difference_as_percent_of_the_mean_size": 85.7, "mean_absolute_difference_in_changes_between_members_as_percent_of_their_mean_size": 50.0}}}, {"quantity": "the saddle's energy from the gas, in eV", "methods_and_checks": [{"for": ["3C-SiC, at the two atoms of one dimer (bare Si and bare Si)"], "about": "Plane-wave PAW DFT on slabs in the DFT code, with no zero-point terms. A learned potential proposed the structures, r²SCAN+rVV10 converged them, and any other method is a single point on those. This sort of step missed our check against measurements. Against 3 measured activation energies of hydrides' and HCl's sticking on Si(001) and Ge(001), with zero-point terms added and the lowest of our mechanisms for each, r²SCAN+rVV10 was off by 0.33 eV on average (98% of their mean size), and too low in each. On the same structures the error was 0.26 eV (77%) in HSE06-D3(BJ), 0.21 eV (62%) in rev-vdW-DF2, 0.19 eV (57%) in RPBE. An apparent activation energy of sticking is only a rough measure of the saddle's energy from the gas. RPBE has no dispersion term, so can put a state that dispersion binds, as it does a large adsorbed molecule, far too high. The methods' agreement is therefore also counted without it."}, {"for": ["Ge, at the two atoms of one dimer (bare Ge and bare Ge)", "Si, at the two atoms of one dimer (bare Si and bare Si)", "diamond, at the two atoms of one dimer (bare C and bare C)"], "about": "Plane-wave PAW DFT on slabs in the DFT code, with no zero-point terms. A learned potential proposed the structures, r²SCAN+rVV10 converged them, and any other method is a single point on those. This sort of step missed our check against measurements. Against 3 measured activation energies of hydrides' and HCl's sticking on Si(001) and Ge(001), with zero-point terms added and the lowest of our mechanisms for each, r²SCAN+rVV10 was off by 0.33 eV on average (98% of their mean size), and too low in each. On the same structures the error was 0.26 eV (77%) in HSE06-D3(BJ), 0.21 eV (62%) in rev-vdW-DF2, 0.19 eV (57%) in RPBE. An apparent activation energy of sticking is only a rough measure of the saddle's energy from the gas. RPBE has no dispersion term, so can put a state that dispersion binds, as it does a large adsorbed molecule, far too high. The methods' agreement is therefore also counted without it. A value “on a cluster” is a hybrid's on the slab, corrected to the named method on a cluster that is cut from it, and so isn't independent of that hybrid's."}], "members": [{"member": "3C-SiC, at the two atoms of one dimer (bare Si and bare Si)", "r²SCAN+rVV10": -1.63, "HSE06-D3(BJ)": -1.75, "rev-vdW-DF2": -1.49, "RPBE": -1.13}, {"member": "Ge, at the two atoms of one dimer (bare Ge and bare Ge)", "note": "Its own record lists a doubt.", "r²SCAN+rVV10": -1.48, "HSE06-D3(BJ)": -1.46, "rev-vdW-DF2": -1.12, "RPBE": -0.82, "ωB97M-V on a cluster": -1.37}, {"member": "Si, at the two atoms of one dimer (bare Si and bare Si)", "note": "Its own record lists a doubt. Its path starts with one bond already parted, for which no saddle was located.", "r²SCAN+rVV10": -2.25, "CCSD(T) on a cluster": -2.01, "HSE06-D3(BJ)": -2.21, "rev-vdW-DF2": -2.02, "RPBE": -1.71, "ωB97M-V on a cluster": -2.12}, {"member": "diamond, at the two atoms of one dimer (bare C and bare C)", "note": "A path with no barrier was found."}], "agreement": {"margin": 0.03, "all methods but RPBE and ωB97M-V on a cluster and CCSD(T) on a cluster": {"on_each_member's_sign": {"agree": 3, "disagree": 0}, "on_each_pair's_order": {"agree": 3, "disagree": 0}}, "all methods": {"on_each_member's_sign": {"agree": 3, "disagree": 0}, "on_each_pair's_order": {"agree": 3, "disagree": 0}}, "HSE06-D3(BJ) against r²SCAN+rVV10": {"on_each_member's_sign": {"agree": 3, "disagree": 0}, "on_each_pair's_order": {"agree": 3, "disagree": 0}, "mean_difference": -0.02, "mean_absolute_difference_as_percent_of_the_mean_size": 3.4, "mean_absolute_difference_in_changes_between_members_as_percent_of_their_mean_size": 20.8}, "rev-vdW-DF2 against r²SCAN+rVV10": {"on_each_member's_sign": {"agree": 3, "disagree": 0}, "on_each_pair's_order": {"agree": 3, "disagree": 0}, "mean_difference": 0.243, "mean_absolute_difference_as_percent_of_the_mean_size": 13.6, "mean_absolute_difference_in_changes_between_members_as_percent_of_their_mean_size": 28.6}, "RPBE against r²SCAN+rVV10": {"on_each_member's_sign": {"agree": 3, "disagree": 0}, "on_each_pair's_order": {"agree": 3, "disagree": 0}, "mean_difference": 0.567, "mean_absolute_difference_as_percent_of_the_mean_size": 31.7, "mean_absolute_difference_in_changes_between_members_as_percent_of_their_mean_size": 20.8}, "ωB97M-V on a cluster against r²SCAN+rVV10": {"on_each_member's_sign": {"agree": 2, "disagree": 0}, "on_each_pair's_order": {"agree": 1, "disagree": 0}, "mean_difference": 0.12, "mean_absolute_difference_as_percent_of_the_mean_size": 6.4, "mean_absolute_difference_in_changes_between_members_as_percent_of_their_mean_size": 2.6}}}, {"quantity": "the adsorption energy, in eV", "methods_and_checks": [{"for": ["3C-SiC, at the two atoms of one dimer (bare Si and bare Si)"], "about": "Plane-wave PAW DFT on slabs in the DFT code, with no zero-point terms. A learned potential proposed the structures, r²SCAN+rVV10 converged them, and any other method is a single point on those. This sort of step missed our check against measurements. Against 3 measured activation energies of hydrides' and HCl's sticking on Si(001) and Ge(001), with zero-point terms added and the lowest of our mechanisms for each, r²SCAN+rVV10 was off by 0.33 eV on average (98% of their mean size), and too low in each. On the same structures the error was 0.26 eV (77%) in HSE06-D3(BJ), 0.21 eV (62%) in rev-vdW-DF2, 0.19 eV (57%) in RPBE. An apparent activation energy of sticking is only a rough measure of the saddle's energy from the gas. RPBE has no dispersion term, so can put a state that dispersion binds, as it does a large adsorbed molecule, far too high. The methods' agreement is therefore also counted without it."}, {"for": ["Ge, at the two atoms of one dimer (bare Ge and bare Ge)", "diamond, at the two atoms of one dimer (bare C and bare C)"], "about": "Plane-wave PAW DFT on slabs in the DFT code, with no zero-point terms. A learned potential proposed the structures, r²SCAN+rVV10 converged them, and any other method is a single point on those. This sort of step missed our check against measurements. Against 3 measured activation energies of hydrides' and HCl's sticking on Si(001) and Ge(001), with zero-point terms added and the lowest of our mechanisms for each, r²SCAN+rVV10 was off by 0.33 eV on average (98% of their mean size), and too low in each. On the same structures the error was 0.26 eV (77%) in HSE06-D3(BJ), 0.21 eV (62%) in rev-vdW-DF2, 0.19 eV (57%) in RPBE. An apparent activation energy of sticking is only a rough measure of the saddle's energy from the gas. RPBE has no dispersion term, so can put a state that dispersion binds, as it does a large adsorbed molecule, far too high. The methods' agreement is therefore also counted without it. A value “on a cluster” is a hybrid's on the slab, corrected to the named method on a cluster that is cut from it, and so isn't independent of that hybrid's."}], "members": [{"member": "3C-SiC, at the two atoms of one dimer (bare Si and bare Si)", "r²SCAN+rVV10": -1.82, "HSE06-D3(BJ)": -1.91, "rev-vdW-DF2": -1.7, "RPBE": -1.35}, {"member": "Ge, at the two atoms of one dimer (bare Ge and bare Ge)", "note": "Its own record lists a doubt.", "r²SCAN+rVV10": -1.57, "HSE06-D3(BJ)": -1.55, "rev-vdW-DF2": -1.24, "RPBE": -0.94, "ωB97M-V on a cluster": -1.39}, {"member": "diamond, at the two atoms of one dimer (bare C and bare C)", "r²SCAN+rVV10": -0.09, "CCSD(T) on a cluster": -0.11, "HSE06-D3(BJ)": -0.11, "rev-vdW-DF2": -0.09, "RPBE": 0.03, "ωB97M-V": -0.11}], "agreement": {"margin": 0.03, "all methods but RPBE and ωB97M-V on a cluster and CCSD(T) on a cluster": {"on_each_member's_sign": {"agree": 3, "disagree": 0}, "on_each_pair's_order": {"agree": 3, "disagree": 0}}, "all methods": {"on_each_member's_sign": {"agree": 2, "disagree": 0, "too_close_to_tell": 1}, "on_each_pair's_order": {"agree": 3, "disagree": 0}}, "HSE06-D3(BJ) against r²SCAN+rVV10": {"on_each_member's_sign": {"agree": 3, "disagree": 0}, "on_each_pair's_order": {"agree": 3, "disagree": 0}, "mean_difference": -0.03, "mean_absolute_difference_as_percent_of_the_mean_size": 3.7, "mean_absolute_difference_in_changes_between_members_as_percent_of_their_mean_size": 6.4}, "rev-vdW-DF2 against r²SCAN+rVV10": {"on_each_member's_sign": {"agree": 3, "disagree": 0}, "on_each_pair's_order": {"agree": 3, "disagree": 0}, "mean_difference": 0.15, "mean_absolute_difference_as_percent_of_the_mean_size": 12.9, "mean_absolute_difference_in_changes_between_members_as_percent_of_their_mean_size": 19.1}, "RPBE against r²SCAN+rVV10": {"on_each_member's_sign": {"agree": 2, "disagree": 0, "too_close_to_tell": 1}, "on_each_pair's_order": {"agree": 3, "disagree": 0}, "mean_difference": 0.407, "mean_absolute_difference_as_percent_of_the_mean_size": 35.1, "mean_absolute_difference_in_changes_between_members_as_percent_of_their_mean_size": 29.5}}}, {"quantity": "the reaction energy, in eV", "methods_and_checks": [{"for": ["3C-SiC, at the two atoms of one dimer (bare Si and bare Si)"], "about": "Plane-wave PAW DFT on slabs in the DFT code, with no zero-point terms. A learned potential proposed the structures, r²SCAN+rVV10 converged them, and any other method is a single point on those. This sort of step missed our check against measurements. Against 3 measured activation energies of hydrides' and HCl's sticking on Si(001) and Ge(001), with zero-point terms added and the lowest of our mechanisms for each, r²SCAN+rVV10 was off by 0.33 eV on average (98% of their mean size), and too low in each. On the same structures the error was 0.26 eV (77%) in HSE06-D3(BJ), 0.21 eV (62%) in rev-vdW-DF2, 0.19 eV (57%) in RPBE. An apparent activation energy of sticking is only a rough measure of the saddle's energy from the gas. RPBE has no dispersion term, so can put a state that dispersion binds, as it does a large adsorbed molecule, far too high. The methods' agreement is therefore also counted without it."}, {"for": ["Ge, at the two atoms of one dimer (bare Ge and bare Ge)", "Si, at the two atoms of one dimer (bare Si and bare Si)", "diamond, at the two atoms of one dimer (bare C and bare C)"], "about": "Plane-wave PAW DFT on slabs in the DFT code, with no zero-point terms. A learned potential proposed the structures, r²SCAN+rVV10 converged them, and any other method is a single point on those. This sort of step missed our check against measurements. Against 3 measured activation energies of hydrides' and HCl's sticking on Si(001) and Ge(001), with zero-point terms added and the lowest of our mechanisms for each, r²SCAN+rVV10 was off by 0.33 eV on average (98% of their mean size), and too low in each. On the same structures the error was 0.26 eV (77%) in HSE06-D3(BJ), 0.21 eV (62%) in rev-vdW-DF2, 0.19 eV (57%) in RPBE. An apparent activation energy of sticking is only a rough measure of the saddle's energy from the gas. RPBE has no dispersion term, so can put a state that dispersion binds, as it does a large adsorbed molecule, far too high. The methods' agreement is therefore also counted without it. A value “on a cluster” is a hybrid's on the slab, corrected to the named method on a cluster that is cut from it, and so isn't independent of that hybrid's."}], "members": [{"member": "3C-SiC, at the two atoms of one dimer (bare Si and bare Si)", "r²SCAN+rVV10": -3.58, "HSE06-D3(BJ)": -3.67, "rev-vdW-DF2": -3.3, "RPBE": -2.79}, {"member": "Ge, at the two atoms of one dimer (bare Ge and bare Ge)", "note": "Its own record lists a doubt.", "r²SCAN+rVV10": -1.76, "HSE06-D3(BJ)": -1.77, "rev-vdW-DF2": -1.44, "RPBE": -1.12, "ωB97M-V on a cluster": -1.63}, {"member": "Si, at the two atoms of one dimer (bare Si and bare Si)", "note": "Its own record lists a doubt.", "r²SCAN+rVV10": -2.3, "CCSD(T) on a cluster": -2.11, "HSE06-D3(BJ)": -2.26, "rev-vdW-DF2": -2.09, "RPBE": -1.78, "ωB97M-V on a cluster": -2.21}, {"member": "diamond, at the two atoms of one dimer (bare C and bare C)", "r²SCAN+rVV10": -3.8, "CCSD(T) on a cluster": -3.65, "HSE06-D3(BJ)": -3.89, "rev-vdW-DF2": -3.58, "RPBE": -2.99, "ωB97M-V": -3.85}], "agreement": {"margin": 0.03, "all methods but RPBE and ωB97M-V on a cluster and CCSD(T) on a cluster": {"on_each_member's_sign": {"agree": 4, "disagree": 0}, "on_each_pair's_order": {"agree": 6, "disagree": 0}}, "all methods": {"on_each_member's_sign": {"agree": 4, "disagree": 0}, "on_each_pair's_order": {"agree": 6, "disagree": 0}}, "HSE06-D3(BJ) against r²SCAN+rVV10": {"on_each_member's_sign": {"agree": 4, "disagree": 0}, "on_each_pair's_order": {"agree": 6, "disagree": 0}, "mean_difference": -0.0375, "mean_absolute_difference_as_percent_of_the_mean_size": 2.0, "mean_absolute_difference_in_changes_between_members_as_percent_of_their_mean_size": 6.4}, "rev-vdW-DF2 against r²SCAN+rVV10": {"on_each_member's_sign": {"agree": 4, "disagree": 0}, "on_each_pair's_order": {"agree": 6, "disagree": 0}, "mean_difference": 0.258, "mean_absolute_difference_as_percent_of_the_mean_size": 9.0, "mean_absolute_difference_in_changes_between_members_as_percent_of_their_mean_size": 5.3}, "RPBE against r²SCAN+rVV10": {"on_each_member's_sign": {"agree": 4, "disagree": 0}, "on_each_pair's_order": {"agree": 6, "disagree": 0}, "mean_difference": 0.69, "mean_absolute_difference_as_percent_of_the_mean_size": 24.1, "mean_absolute_difference_in_changes_between_members_as_percent_of_their_mean_size": 13.8}, "ωB97M-V on a cluster against r²SCAN+rVV10": {"on_each_member's_sign": {"agree": 2, "disagree": 0}, "on_each_pair's_order": {"agree": 1, "disagree": 0}, "mean_difference": 0.11, "mean_absolute_difference_as_percent_of_the_mean_size": 5.4, "mean_absolute_difference_in_changes_between_members_as_percent_of_their_mean_size": 7.4}, "CCSD(T) on a cluster against r²SCAN+rVV10": {"on_each_member's_sign": {"agree": 2, "disagree": 0}, "on_each_pair's_order": {"agree": 1, "disagree": 0}, "mean_difference": 0.17, "mean_absolute_difference_as_percent_of_the_mean_size": 5.6, "mean_absolute_difference_in_changes_between_members_as_percent_of_their_mean_size": 2.7}}}]}